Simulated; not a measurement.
{"formula": "WMoSe4", "space_group": "P-6m2", "property": "doping limits", "method": {"name": "r²SCAN+rVV10 supercells of the charged native defects, at one k-point, corrected for their size, and set against HSE06's band edges", "program": "VASP 6.6.1, with our DFT code for the band edges and the permittivity, and pydefect 0.10.1 for the correction", "known_error": "Where two crystals' limits differed by 0.75 eV or more, the one with the lower value had reached the higher measured carrier density in 26 of 26 p-type pairs, mostly against three oxides, and 36 of 47 n-type ones, and in wide gaps the limits can be too hopeful by 0.7 eV or more."}, "notes": ["The limits are from vacancies of W, Mo and Se; interstitial W, Mo and Se; the antisites Se on W, Se on Mo, W on Se and Mo on Se. Net charges are in brackets, with any spin. With its electrons paired, each is taken at its usual charges, or, if it has none, at growing charges of both signs, up to one that is too great for it, and beyond 4 only as far as its ions' full charges lead. Unpaired electrons are tried where one of those states has a level for them. A listed state needn't be the defect's stable one anywhere in the gap, and at a high charge may include carriers that the host traps beside it. The supercell has 54 atoms, and its images lie 9.9 Å apart. There, at one mean-value k-point, away from Γ, VASP relaxed 111 defect structures with PBEsol, and then, with r²SCAN+rVV10, each defect's best at each charge that it held. A relaxation stops, often at its first step in the second functional, once it is predicted to gain under 4 meV more in the first or 8 meV in the second, and that gain is counted. One that runs out of steps may have up to 50 meV left. The size correction (after Kumagai and Oba) uses a static permittivity of 6.6 to 15.5 by axis.", "A limit is the Fermi level at which the first of these native defects costs nothing, and says nothing of whether a dopant dissolves or is shallow."], "caution": "Some of these results are doubtful; see the notes after them.", "structure": {"cell": {"a": 3.305, "c": 13.125}, "sites": [["W", "1a", 0, 0, 0], ["Mo", "1d", "1/3", "2/3", 0.5], ["Se", "2h", "1/3", "2/3", 0.1267], ["Se", "2i", "2/3", "1/3", 0.3737]], "relaxed_in": "r²SCAN+rVV10", "starting_structure": "a calculated one from the Open Quantum Materials Database"}, "values": {"host_band_gap_eV": 1.42, "p_type_limit_above_valence_band_eV": -1.35, "n_type_limit_below_conduction_band_eV": -0.98, "growth_for_these_limits": "the best for each doping", "are_only_lower_bounds": true}, "ground_state": {"method": "r²SCAN+rVV10", "program": "our DFT code", "energy_above_hull_meV_per_atom": 3, "magnetic_order": "none"}, "notes_on_the_results": {"notes": ["Aligned by the mean electrostatic potential, HSE06's valence-band top lies 0.20 eV below r²SCAN+rVV10's, and its conduction-band bottom 0.19 eV above r²SCAN+rVV10's, whose gap is 1.03 eV with the supercell's settings. These values leave out spin–orbit coupling, which narrows the ground state's gap by 0.07 eV. The chemical potentials are bounded by the crystal's competing phases, calculated in our DFT code with r²SCAN+rVV10 at 0 K. Any lower form of its own formula is ignored. These energies put the crystal 3 meV per atom above its competing phases of other formulas, which is within the functional's error, so it is taken as level with them, which narrows the chemical potentials' range or fixes them.", "p-type limit: −1.35 eV, counted from the valence-band top into the gap, and so inside the band. Only with the Fermi level there would interstitial Mo (4+) cost nothing. This is with chemical potentials, counted from the elements at 0 K, of −1.85 eV for W, −2.26 eV for Mo and 0.00 eV for Se, in equilibrium with elemental Se, solid W₂MoSe₆ from our own calculations and solid MoSe₂ from the Materials Project. The limit depends on how stable solid W₂MoSe₆ really is, for which only a predicted structure was used.", "In that growth, with the Fermi level at the valence-band top, the formation energies, in the order in which the donors would pin it, are 5.39 eV for interstitial Mo (4+), 5.49 eV for interstitial W (4+, spin 1), 4.42 eV for interstitial Mo (3+, spin 3/2), 3.38 eV for Se on W (2+), 5.25 eV for interstitial W (3+, spin 3/2), 4.75 eV for interstitial Mo (2+, spin 1), 5.63 eV for interstitial W (2+), 3.08 eV for Se on W (+, spin 1/2), 3.17 eV for Se on Mo (+, spin 1/2), 6.73 eV for Mo on Se (2+), 6.93 eV for W on Se (2+), 5.39 eV for interstitial Mo (+, spin 1/2), 6.29 eV for interstitial W (+, spin 1/2), 6.67 eV for Mo on Se (+, spin 1/2) and 7.14 eV for W on Se (+, spin 1/2). Where a defect costs more at a greater charge, by these energies it never takes that charge with the Fermi level in the gap. Interstitial Mo (4+) has 6 Se at 2.45 to 2.63 Å.", "n-type limit: −0.98 eV, counted from the conduction-band bottom into the gap, and so inside the band. Only with the Fermi level there would the Se vacancy (2−) and the Mo vacancy (4−, spin 1) cost nothing. This is with chemical potentials, counted from the elements at 0 K, of −0.22 eV for W, −0.63 eV for Mo and −0.82 eV for Se, in equilibrium with solid W₂MoSe₆ from our own calculations and solid MoSe₂ from the Materials Project.", "In that growth, with the Fermi level at the conduction-band bottom, the formation energies, in the order in which the acceptors would pin it, are 1.97 eV for the Se vacancy (2−), 3.93 eV for the Mo vacancy (4−, spin 1), 5.00 eV for the Mo vacancy (5−, spin 1/2), 4.85 eV for the W vacancy (4−), 3.75 eV for the Mo vacancy (3−, spin 1/2), 4.01 eV for the W vacancy (3−, spin 3/2), 1.74 eV for the Se vacancy (−, spin 1/2), 3.81 eV for the W vacancy (2−), 4.37 eV for interstitial Se (2−), 4.58 eV for Se on Mo (2−), 4.87 eV for Se on W (2−), 5.12 eV for Mo on Se (2−), 5.47 eV for W on Se (2−), 4.17 eV for the W vacancy (−, spin 3/2), 4.59 eV for Mo on Se (−, spin 1/2), 4.71 eV for Se on Mo (−, spin 1/2), 4.91 eV for Se on W (−, spin 1/2) and 5.01 eV for W on Se (−, spin 1/2). Where a defect costs more at a greater charge, by these energies it never takes that charge with the Fermi level in the gap. For interstitial Se (−) there is only a rough estimate from PBEsol, by which it would pin the Fermi level later. Around the Se vacancy (2−), its 3 nearest Mo (at first 2.53 Å away) move by up to 0.1 Å outwards and 0.1 Å inwards.", "The Se vacancy (2+), the Se vacancy (+), Se on W (4+), Se on W (3+), Se on Mo (2+), Se on Mo (4+), Se on Mo (3+), W on Se (4+), W on Se (3+), Mo on Se (4+) and Mo on Se (3+) are left out, since each doesn't hold that charge here, and takes electrons from the valence band or from distant atoms. Se on W (4−), Se on W (3−), Se on Mo (4−), Se on Mo (3−), W on Se (4−), W on Se (3−), Mo on Se (4−) and Mo on Se (3−) are left out, since each doesn't hold that charge here, and gives electrons to the conduction band or to distant atoms. Whether a defect holds a charge was tested only in PBEsol or r²SCAN, so a state that is left out might be held with the Fermi level between r²SCAN's band edge and HSE06's. Both limits lie beyond r²SCAN's own band edges, so such a state could pin the Fermi level sooner. W on Mo and Mo on W weren't calculated, being neutral at the ions' usual charges. But such an added ion may take another charge, so a limit may be too hopeful. A hole or an electron in a wide orbital that is made of a band's own states is taken to move with that band's edge from r²SCAN to HSE06. The formation energies above include that change, which is 0.39 eV for Se on W (2+), 0.20 eV for Se on W (+, spin 1/2), 0.20 eV for Se on Mo (+, spin 1/2), 1.14 eV for the W vacancy (4−), 0.38 eV for the W vacancy (3−, spin 3/2), 0.76 eV for the Mo vacancy (5−, spin 1/2), 0.38 eV for W on Se (2−) and 0.38 eV for Mo on Se (2−). Far inside a band, a charge state that wasn't calculated can form first. So may one that the defect doesn't hold at the band's edge. Such a limit can therefore be too hopeful, by up to about 1 eV.", "The remaining notes are on the crystal's structure and ground state.", "The crystal's relaxation began in space group Amm2 with 6 atoms in the primitive cell, and ended within 0.03 Å of the higher symmetry of space group P-6m2.", "At its size, the gap in r²SCAN+rVV10 is typically 20 to 40% too narrow, by our tests, and can be under half the real one."]}, "run_times": {"this_property": ["Our DFT code, r²SCAN single point, 2 runs (6 atoms): 6 s (96 k-points) and 13 s (363 k-points) on 4 vCPUs (AMD EPYC).", "Our DFT code, r²SCAN single point with band energies, 4 runs (6 atoms): from 12 s (96 k-points, bands at 131 k-points) to 16 s (96 k-points, bands at 56 k-points) on 4 vCPUs (AMD EPYC), summing to 55 s.", "Our DFT code, HSE06 single point with band energies (6 atoms, 128 k-points, bands at 4 k-points): 72 s on 16 vCPUs (AMD EPYC).", "Our DFT code, r²SCAN DFPT Γ-point phonons, permittivity and Born charges with their ground state (6 atoms, 200 k-points, further k-points of its own for the field's response): 44 s on 16 vCPUs (AMD EPYC).", "pydefect, finite-size charge corrections, 159 runs: 2 to 3 s each on 4 vCPUs, summing to 5.7 min.", "Its runs, timed or not, include those on the perfect crystal, and any on an element, but not those behind its hull of competing phases."]}}